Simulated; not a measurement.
{"material": "amorphous Zn₆₁In₃₉ oxide", "family": "amorphous oxide semiconductors", "design": {"base": "In", "second": "Zn", "second_percent": 61, "third": null, "third_percent": 0, "fourth": null, "fourth_percent": 0}, "nominal_atomic_percent": {"In": 17.77, "O": 54.44, "Zn": 27.79}, "method": "One cell of this glass, which learned potentials quenched from the melt and DFT then relaxed. One cell's values scatter about the glass's. Springs kept the hot anions from pairing. So fast a quench leaves more disorder than a real glass has, and the composition may really crystallise or unmix. VASP then calculated the cells in r²SCAN+rVV10 at one k-point, without spin. A cell counts as relaxed if no force is over 0.15 eV/Å. A learned potential proposes how the ions follow a strain or a field, and directions in which it slides are pinned. That can leave one cell's modulus a fifth too high. The moduli are Voigt's averages, an upper bound. Neighbours are counted within 1.32 times the cation's usual distance to its three nearest anions, and their means are over the cations. The mean bond length averages each kind of bond's median. The formation energy is from the elements' crystals and molecules, whose runs had their own cutoff and k-meshes, with no correction. The electrons' responses are plain r²SCAN's. The spectrum is of independent electrons on a finer mesh, with the empty bands raised by HSE06's shift. Tauc's line is fitted where α is 30,000 to 200,000 per cm, and no gap is given where it ends well below the cells' lowest transitions. The index is at 633 nm, from ε∞ in a finite field, with that spectrum's dispersion.", "check_against_measurements": {"summary": "Against measurements on dense films and bulk glasses of oxides and oxynitrides, this method's mean error, and its root-mean-square error in a change, were: density 1% low and 5% (45 cases); Young's modulus 18% low and 21% (29 cases); index 1% high and 3% (34 cases); dielectric constant κ 3% low and 37% (76 cases); Tauc gap 13% low and 23% (31 cases, and 1 with no value). Over amorphous materials of all sorts, they were 1% high and 2% for 50 bond lengths, and 1% high and 13% for 53 coordination numbers. No formation energy or thermal conductivity was compared.", "properties": {"density": {"bar": "met", "least_change_taken_as_resolved": "12%"}, "Young's modulus": {"bar": "missed, with an error in a change of 21% (23% among films), against a bar of 11% and 64% for predicting no change", "least_change_taken_as_resolved": "26%"}, "refractive index": {"bar": "missed, with an error in a change of 4.1% among films, against a bar of 3.5% and 19% for predicting no change", "least_change_taken_as_resolved": "7%"}, "dielectric constant κ": {"bar": "missed, with an error in a change of 37% (45% among films), against a bar of 15% and 90% for predicting no change", "least_change_taken_as_resolved": "57%"}, "mean bond length": {"bar": "missed, with an error in a change of 2.7% among films, against a bar of 2% and 22% for predicting no change", "least_change_taken_as_resolved": "4%"}, "mean coordination number": {"bar": "missed, with an error in a change of 13% (15% among films), against a bar of 10% and 69% for predicting no change", "least_change_taken_as_resolved": "17%"}}}, "atoms_in_the_cell": {"In": 18, "O": 55, "Zn": 28}, "density_g_per_cm3": 6.348, "youngs_modulus_gpa": 96.21, "mean_coordination": 4.739, "mean_bond_length_angstrom": 2.071, "formation_energy_ev_per_atom": -1.651, "bulk_modulus_gpa": 107.874, "shear_modulus_gpa": 35.597, "failures": [], "structure_from_the_learned_potential": {"cubic_cell_side_angstrom": 10.788, "positions_angstrom": {"In": [[10.714, 1.734, 0.047], [7.67, 9.981, 6.722], [7.359, 7.126, 5.45], [3.678, 6.228, 9.528], [0.035, 8.752, 1.098], [0.88, 3.464, 3.931], [2.141, 8.737, 3.613], [8.461, 3.988, 2.303], [2.83, 0.91, 8.327], [9.522, 5.043, 6.362], [5.112, 0.431, 0.474], [6.333, 3.667, 4.976], [5.882, 1.495, 7.873], [8.119, 6.992, 0.517], [3.871, 3.007, 3.1], [5.818, 5.094, 1.094], [3.076, 2.919, 10.445], [5.83, 8.63, 9.121]], "O": [[0.603, 4.706, 5.639], [4.319, 0.22, 7.015], [0.637, 8.867, 9.753], [8.263, 3.508, 4.318], [2.373, 4.476, 2.761], [9.811, 6.296, 8.113], [4.557, 1.605, 9.565], [1.701, 7.974, 5.692], [7.125, 0.777, 0.544], [10.152, 6.284, 0.074], [5.369, 7.266, 4.996], [5.871, 9.658, 2.309], [8.388, 0.616, 3.304], [2.007, 9.651, 1.623], [7.371, 5.125, 6.386], [10.332, 4.796, 2.734], [9.611, 9.252, 7.119], [9.408, 6.946, 5.086], [9.95, 10.659, 0.97], [3.67, 7.392, 2.715], [9.929, 3.665, 8.035], [3.461, 5.43, 5.738], [0.421, 9.969, 4.191], [8.994, 8.186, 2.122], [5.508, 1.807, 3.904], [3.751, 1.746, 1.428], [4.35, 9.478, 10.53], [6.657, 3.164, 1.506], [1.523, 10.612, 7.111], [4.011, 4.663, 0.218], [1.865, 5.824, 8.29], [7.996, 8.574, 9.975], [1.88, 0.949, 10.235], [4.903, 5.334, 8.105], [2.611, 1.997, 4.522], [9.687, 0.767, 9.177], [7.472, 5.862, 2.143], [7.21, 2.887, 8.733], [7.449, 5.316, 10.074], [10.622, 1.897, 4.856], [5.15, 2.83, 6.417], [2.305, 7.051, 0.041], [2.621, 2.994, 8.178], [1.093, 3.656, 10.428], [6.753, 10.486, 8.582], [9.264, 3.293, 0.376], [0.84, 7.366, 2.555], [7.817, 1.266, 6.517], [0.673, 1.923, 2.125], [4.014, 8.074, 8.045], [7.265, 9.205, 4.811], [7.009, 7.949, 7.401], [5.513, 7.077, 0.01], [5.236, 4.597, 3.375], [3.628, 9.829, 4.707]], "Zn": [[4.121, 6.035, 4.026], [7.447, 2.614, 10.596], [4.63, 6.759, 6.733], [4.828, 8.261, 1.395], [2.325, 6.198, 1.796], [8.78, 7.828, 8.319], [0.054, 10.162, 8.382], [3.763, 4.02, 7.021], [10.618, 8.602, 5.579], [10.322, 0.508, 2.943], [0.616, 6.896, 9.364], [2.47, 9.043, 10.521], [0.246, 4.731, 0.945], [2.094, 0.73, 1.619], [9.943, 6.696, 3.235], [6.718, 4.787, 8.322], [8.426, 10.462, 10.365], [8.744, 1.695, 4.901], [5.322, 9.103, 4.152], [6.802, 1.373, 2.526], [7.851, 9.551, 2.903], [4.215, 0.98, 5.197], [1.73, 6.139, 6.291], [3.075, 9.228, 6.609], [1.008, 4.038, 8.375], [1.226, 0.674, 5.325], [9.278, 4.83, 9.554], [8.894, 2.054, 7.967]]}}, "structure_relaxed_by_dft": {"cubic_cell_side_angstrom": 10.771, "positions_angstrom": {"In": [[10.699, 1.726, 0.052], [7.643, 9.968, 6.704], [7.335, 7.116, 5.428], [3.668, 6.226, 9.505], [0.037, 8.722, 1.093], [0.88, 3.455, 3.921], [2.136, 8.72, 3.605], [8.445, 3.98, 2.31], [2.836, 0.888, 8.331], [9.502, 5.031, 6.337], [5.11, 0.424, 0.495], [6.328, 3.658, 4.986], [5.874, 1.493, 7.874], [8.098, 6.981, 0.522], [3.875, 3.003, 3.106], [5.796, 5.092, 1.109], [3.075, 2.915, 10.433], [5.822, 8.619, 9.103]], "O": [[0.599, 4.703, 5.615], [4.33, 0.196, 7.022], [0.628, 8.849, 9.737], [8.262, 3.516, 4.329], [2.38, 4.472, 2.756], [9.799, 6.277, 8.093], [4.56, 1.602, 9.566], [1.698, 7.96, 5.671], [7.123, 0.782, 0.541], [10.131, 6.279, 0.081], [5.35, 7.27, 4.978], [5.849, 9.668, 2.277], [8.385, 0.624, 3.291], [2.016, 9.635, 1.625], [7.352, 5.122, 6.377], [10.317, 4.778, 2.738], [9.582, 9.248, 7.104], [9.382, 6.935, 5.084], [9.947, 10.637, 0.968], [3.66, 7.386, 2.705], [9.91, 3.657, 8.004], [3.459, 5.411, 5.717], [0.418, 9.949, 4.179], [8.978, 8.171, 2.115], [5.51, 1.8, 3.91], [3.751, 1.753, 1.434], [4.34, 9.472, 10.491], [6.637, 3.166, 1.503], [1.529, 10.587, 7.108], [4.006, 4.666, 0.207], [1.87, 5.803, 8.27], [7.981, 8.557, 9.958], [1.878, 0.93, 10.228], [4.891, 5.323, 8.088], [2.61, 2.011, 4.528], [9.675, 0.776, 9.164], [7.456, 5.854, 2.156], [7.197, 2.892, 8.715], [7.44, 5.304, 10.068], [10.612, 1.896, 4.874], [5.132, 2.811, 6.41], [2.3, 7.048, 0.037], [2.613, 2.966, 8.166], [1.093, 3.643, 10.409], [6.753, 10.472, 8.581], [9.252, 3.286, 0.386], [0.843, 7.351, 2.552], [7.783, 1.271, 6.503], [0.674, 1.938, 2.127], [4.004, 8.052, 8.036], [7.247, 9.202, 4.791], [6.996, 7.938, 7.382], [5.516, 7.066, 0.009], [5.241, 4.588, 3.376], [3.612, 9.828, 4.692]], "Zn": [[4.112, 6.026, 4.008], [7.434, 2.618, 10.574], [4.623, 6.738, 6.711], [4.8, 8.251, 1.38], [2.32, 6.178, 1.786], [8.771, 7.813, 8.306], [0.048, 10.144, 8.369], [3.741, 4.004, 7.004], [10.589, 8.591, 5.566], [10.313, 0.501, 2.931], [0.619, 6.875, 9.349], [2.463, 9.049, 10.494], [0.23, 4.712, 0.941], [2.098, 0.732, 1.632], [9.932, 6.679, 3.236], [6.706, 4.791, 8.314], [8.41, 10.446, 10.338], [8.737, 1.686, 4.896], [5.311, 9.11, 4.135], [6.799, 1.38, 2.521], [7.844, 9.544, 2.888], [4.218, 0.985, 5.21], [1.727, 6.129, 6.271], [3.071, 9.203, 6.599], [1.005, 4.021, 8.352], [1.233, 0.668, 5.323], [9.265, 4.815, 9.532], [8.879, 2.048, 7.947]]}}, "run_times": ["melt and quench on the learned potential PET-MAD-S 1.6 (with VASP's single points, to correct its pressure), 6 runs (101 atoms): 2,913 to 5,319 s each on 16 vCPUs (AMD EPYC, Intel Xeon).", "r²SCAN+rVV10 relaxation in VASP, 6 runs (101 atoms): 875 to 11,194 s each on 16 vCPUs (AMD EPYC, Intel Xeon).", "r²SCAN response to a field in VASP, 4 runs (101 atoms): 1,867 to 4,570 s each on 16 vCPUs (AMD EPYC, Intel Xeon).", "r²SCAN+rVV10 force constants in VASP, 4 runs (101 atoms): 2,103 to 3,224 s each on 16 vCPUs (AMD EPYC, Intel Xeon).", "r²SCAN+rVV10 elastic constants in VASP, 6 runs (101 atoms): 2,431 to 4,163 s each on 16 vCPUs (AMD EPYC, Intel Xeon).", "HSE06 levels in VASP, 4 runs (101 atoms): 292 to 536 s each on 16 vCPUs (AMD EPYC, Intel Xeon).", "r²SCAN optical spectrum in VASP, 4 runs (101 atoms): 1,558 to 3,444 s each on 16 vCPUs (AMD EPYC, Intel Xeon).", "r²SCAN response to a field in VASP (again, by damped steps, as the Born charges had missed their sum rule) (101 atoms): 7,189 s on 16 vCPUs (Intel Xeon)."]}